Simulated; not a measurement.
{"material": "amorphous Sr₀.₈Al₀.₂O₁.₁ on Si₃Ge", "family": "amorphous insulators on silicon, germanium and other cubic channels", "design": {"channel": "Si3Ge", "host": "Sr", "guest": "Al", "share": 0.2, "nitrogen": 0}, "what": "one periodic stack of amorphous Sr₀.₈Al₀.₂O₁.₁ and Si₃Ge(001), with two interfaces", "formula": "Al12Sr48Ge24O82Si64", "method": "A stack is periodic, with two abrupt interfaces on Si₃Ge(001), and has no native oxide, interlayer, hydrogen or fixed charge. The insulator has just enough extra anions to take the electrons of the faces' cut bonds. The channel is an unstrained, ordered cell of eight atoms, and not a random alloy. The insulator was melted and quenched between the faces by the learned potential PET-MAD, with every mass set to 25 u, under restraints that keep the channel whole, its back bonds free of anions, the anions apart and the film unpolarised. Then r²SCAN relaxed it for up to about eight steps at one k-point, with the channel's inner planes held, and lined up the two sides by the potentials at their atoms. The insulator's edges are medians over 6 cells of the glass alone, which PET-MAD quenched and r²SCAN relaxed. They are from PBE0 with 1/ε∞ of exact exchange, in one snapshot of PET-MAD's zero-point and 300 K vibrations. The channel's edges are HSE06's at r²SCAN's lattice, with the valence edge raised as spin–orbit coupling raises r²SCAN's. The code is our DFT code, but for the channel's lattice and spin–orbit shift and the glass's ε∞, which are VASP's.", "check_against_measurements": {"summary": "This method failed its check, against internal photoemission from one group on 12 channels and photoemission from seven groups on silicon. Between channels, a change in the insulator's conduction edge over the channel's valence edge was 0.68 eV off (root mean square), where 0.5 was allowed and predicting no change gives 0.70. A change of insulator was 0.69 eV off for electrons, against 0.64, and 0.87 for holes, against 0.92. Without silica, both were about twice as far off as predicting no change. Against internal photoemission, the conduction edges of insulators other than silica lay 0.5 eV too low on silicon, on average, and 0.5 eV too high on germanium. Barriers for holes were 0.7 eV too high on average, and Al₂O₃'s and HfO₂'s on silicon 0.9 to 2.3 eV too high. Nine of the alloy channels weren't compared, SiGe among them. The channel's gap, which the barrier for electrons subtracts, is unchecked, as are the density, the permittivity and the bonds.", "properties": {}}, "caveats": ["The potential feels no long-range field, and it sets where the ions near the interface end up, and so the interface's dipole. Melting eight pairs again in r²SCAN moved their mean barriers by up to 0.7 eV, and the standard errors leave that out.", "A stack has a gap if r²SCAN gives it over 0.3 eV at its one k-point. The others are averaged in, and the mean is unsound if they are the majority.", "By our own rule, a cell is partly crystallised if its cations' strongest Bragg peak is over half a perfect crystal's. Glassy ones have 0.15 to 0.4 of it, and some lie between.", "The hybrid's gaps of these glasses can miss those of real films by about 2 eV either way. Silica's is 9.9 eV against a measured 8.9 (Afanas'ev and Stesmans, 2000)."], "this_stack": {"electron_barrier_ev": 1.481, "hole_barrier_ev": 2.576, "r2scan_gap_at_one_k_point_ev": 1.091}, "mean_of_all_stacks": {"electron_barrier_ev": 1.481, "hole_barrier_ev": 2.576, "percent_with_a_gap": 100.0}, "partly_crystallised": false, "strongest_bragg_peak_of_the_cations": 0.181, "mean_atom_of_the_channel_faces": {"bonds_to_insulator_anions": 2.062, "bonds_to_insulator_cations": 0.0, "bonds_along_the_face": 0.0, "share_with_under_four_bonds": 0.0}, "largest_force_left_ev_angstrom": 0.288, "quench_ps": 13.8, "structure_from_learned_potential": {"lattice_angstrom": [[10.99, 0.0, 0.0], [0.0, 10.99, 0.0], [0.0, 0.0, 36.745]], "sites_fractional": [["Si", 0.9869, 0.9816, 0.3771], ["Si", 0.2757, 0.2657, 0.3779], ["Si", 0.0214, 0.5109, 0.3767], ["Si", 0.226, 0.7276, 0.3763], ["Si", 0.5193, 0.015, 0.3742], ["Si", 0.7204, 0.2267, 0.3771], ["Si", 0.4823, 0.4715, 0.3757], ["Si", 0.7743, 0.7795, 0.3759], ["Ge", 0.1278, 0.3677, 0.3397], ["Si", 0.3794, 0.1272, 0.3383], ["Ge", 0.1231, 0.8718, 0.3383], ["Si", 0.3762, 0.623, 0.3398], ["Ge", 0.6217, 0.368, 0.3372], ["Si", 0.8761, 0.1265, 0.3405], ["Ge", 0.627, 0.8739, 0.3368], ["Si", 0.8782, 0.6259, 0.3404], ["Si", 0.9984, 0.2482, 0.3011], ["Ge", 0.2515, 0.0012, 0.3005], ["Si", 0.9977, 0.7475, 0.2998], ["Ge", 0.2499, 0.4994, 0.3001], ["Si", 0.4974, 0.2476, 0.2985], ["Ge", 0.7539, 0.0037, 0.2994], ["Si", 0.4985, 0.7472, 0.3005], ["Ge", 0.7515, 0.5019, 0.3009], ["Si", 0.1236, 0.1264, 0.2617], ["Si", 0.3764, 0.3736, 0.2617], ["Si", 0.1236, 0.6264, 0.2617], ["Si", 0.3764, 0.8736, 0.2617], ["Si", 0.6236, 0.1264, 0.2617], ["Si", 0.8764, 0.3736, 0.2617], ["Si", 0.6236, 0.6264, 0.2617], ["Si", 0.8764, 0.8736, 0.2617], ["Si", 0.9986, 0.0014, 0.2251], ["Si", 0.2514, 0.2486, 0.2251], ["Si", 0.9986, 0.5014, 0.2251], ["Si", 0.2514, 0.7486, 0.2251], ["Si", 0.4986, 0.0014, 0.2251], ["Si", 0.7514, 0.2486, 0.2251], ["Si", 0.4986, 0.5014, 0.2251], ["Si", 0.7514, 0.7486, 0.2251], ["Ge", 0.1236, 0.3736, 0.1878], ["Si", 0.3764, 0.1264, 0.1878], ["Ge", 0.1236, 0.8736, 0.1878], ["Si", 0.3764, 0.6264, 0.1878], ["Ge", 0.6236, 0.3736, 0.1878], ["Si", 0.8764, 0.1264, 0.1878], ["Ge", 0.6236, 0.8736, 0.1878], ["Si", 0.8764, 0.6264, 0.1878], ["Si", 0.9986, 0.2486, 0.1495], ["Ge", 0.2514, 0.0014, 0.1495], ["Si", 0.9986, 0.7486, 0.1495], ["Ge", 0.2514, 0.5014, 0.1495], ["Si", 0.4986, 0.2486, 0.1495], ["Ge", 0.7514, 0.0014, 0.1495], ["Si", 0.4986, 0.7486, 0.1495], ["Ge", 0.7514, 0.5014, 0.1495], ["Si", 0.1236, 0.1264, 0.1122], ["Si", 0.3764, 0.3736, 0.1122], ["Si", 0.1236, 0.6264, 0.1122], ["Si", 0.3764, 0.8736, 0.1122], ["Si", 0.6236, 0.1264, 0.1122], ["Si", 0.8764, 0.3736, 0.1122], ["Si", 0.6236, 0.6264, 0.1122], ["Si", 0.8764, 0.8736, 0.1122], ["Si", 0.0049, 0.997, 0.0761], ["Si", 0.2525, 0.2519, 0.0755], ["Si", 0.0016, 0.5039, 0.0742], ["Si", 0.2532, 0.7484, 0.0756], ["Si", 0.5067, 0.996, 0.0749], ["Si", 0.754, 0.2442, 0.0757], ["Si", 0.5022, 0.497, 0.0755], ["Si", 0.754, 0.7464, 0.0758], ["Ge", 0.1288, 0.3809, 0.036], ["Si", 0.3867, 0.13, 0.0408], ["Ge", 0.1136, 0.8563, 0.0381], ["Si", 0.3855, 0.6294, 0.0385], ["Ge", 0.6236, 0.3609, 0.0385], ["Si", 0.8863, 0.1272, 0.0392], ["Ge", 0.6343, 0.8675, 0.0358], ["Si", 0.8842, 0.6349, 0.0371], ["Si", 0.0258, 0.2304, 0.0015], ["Ge", 0.2422, 0.0135, 0.0084], ["Si", 0.9562, 0.744, 0.985], ["Ge", 0.2818, 0.4938, 0.9972], ["Si", 0.486, 0.2583, 0.9987], ["Ge", 0.7925, 0.9769, 0.0001], ["Si", 0.5302, 0.7185, 0.9996], ["Ge", 0.7479, 0.4997, 0.0045], ["Sr", 0.2424, 0.5387, 0.7953], ["O", 0.1579, 0.8872, 0.8905], ["O", 0.9307, 0.8944, 0.9842], ["O", 0.4051, 0.1114, 0.4808], ["Sr", 0.0918, 0.7725, 0.6162], ["Sr", 0.0768, 0.6623, 0.453], ["O", 0.7364, 0.0145, 0.9562], ["O", 0.8831, 0.2434, 0.7368], ["Al", 0.3533, 0.1907, 0.5198], ["O", 0.8737, 0.6995, 0.9511], ["Al", 0.503, 0.5177, 0.6486], ["O", 0.1006, 0.4465, 0.7237], ["Sr", 0.5298, 0.0451, 0.8336], ["O", 0.0841, 0.1089, 0.7648], ["O", 0.3916, 0.7696, 0.5369], ["O", 0.5871, 0.5694, 0.8723], ["Sr", 0.3159, 0.4884, 0.7102], ["O", 0.7152, 0.4748, 0.7917], ["O", 0.1703, 0.652, 0.5644], ["O", 0.6585, 0.8851, 0.6726], ["Sr", 0.7639, 0.5062, 0.4354], ["Sr", 0.8733, 0.9002, 0.9098], ["Al", 0.8044, 0.1422, 0.7067], ["Sr", 0.7727, 0.2333, 0.9359], ["Sr", 0.8876, 0.8843, 0.6768], ["O", 0.4109, 0.3477, 0.5193], ["Sr", 0.3623, 0.7892, 0.6906], ["O", 0.1425, 0.3306, 0.8182], ["O", 0.5558, 0.7423, 0.7268], ["O", 0.881, 0.1293, 0.812], ["O", 0.6263, 0.6085, 0.9904], ["O", 0.5313, 0.2091, 0.9592], ["O", 0.3985, 0.4122, 0.7678], ["O", 0.4268, 0.9102, 0.6369], ["O", 0.3713, 0.6099, 0.6535], ["Sr", 0.217, 0.4424, 0.542], ["O", 0.3011, 0.9922, 0.9631], ["O", 0.4313, 0.1191, 0.5562], ["Sr", 0.0248, 0.4967, 0.9424], ["O", 0.4579, 0.9492, 0.4083], ["Sr", 0.2655, 0.0053, 0.4366], ["O", 0.7526, 0.2815, 0.4165], ["O", 0.277, 0.7362, 0.8377], ["O", 0.5347, 0.4986, 0.6009], ["O", 0.7588, 0.6717, 0.5601], ["Sr", 0.9756, 0.3951, 0.7757], ["Al", 0.7366, 0.7807, 0.4645], ["O", 0.4852, 0.7657, 0.9601], ["O", 0.4931, 0.3923, 0.6783], ["Sr", 0.8039, 0.1168, 0.6053], ["Sr", 0.4548, 0.7254, 0.5984], ["Sr", 0.322, 0.1972, 0.7756], ["O", 0.1329, 0.8112, 0.5033], ["O", 0.0489, 0.4797, 0.5029], ["O", 0.594, 0.7239, 0.4786], ["O", 0.0894, 0.6924, 0.9749], ["O", 0.9831, 0.469, 0.4171], ["Sr", 0.1176, 0.0978, 0.9263], ["O", 0.65, 0.1654, 0.71], ["Sr", 0.1752, 0.0115, 0.7108], ["Sr", 0.7235, 0.6838, 0.771], ["O", 0.8083, 0.7139, 0.7121], ["Sr", 0.0864, 0.2962, 0.4629], ["O", 0.8431, 0.0127, 0.736], ["O", 0.2601, 0.7726, 0.417], ["O", 0.1077, 0.8292, 0.681], ["Sr", 0.5148, 0.9819, 0.9407], ["O", 0.8752, 0.8838, 0.3877], ["Sr", 0.1005, 0.1148, 0.8346], ["Al", 0.1756, 0.3821, 0.8627], ["Al", 0.924, 0.1123, 0.7659], ["O", 0.1941, 0.207, 0.5256], ["O", 0.7138, 0.74, 0.4145], ["Al", 0.6621, 0.7299, 0.6909], ["O", 0.1319, 0.1291, 0.9933], ["O", 0.889, 0.1244, 0.6667], ["O", 0.3283, 0.4429, 0.861], ["Sr", 0.5154, 0.3107, 0.4589], ["Sr", 0.3021, 0.0543, 0.6036], ["O", 0.9425, 0.0972, 0.8865], ["Sr", 0.0533, 0.2783, 0.6855], ["Sr", 0.0463, 0.6648, 0.7279], ["O", 0.3022, 0.0011, 0.8288], ["O", 0.0675, 0.4936, 0.8777], ["O", 0.3811, 0.3686, 0.3889], ["O", 0.8646, 0.6882, 0.4714], ["Sr", 0.3753, 0.8261, 0.7793], ["O", 0.3788, 0.0002, 0.7342], ["O", 0.5423, 0.5139, 0.4137], ["Sr", 0.4615, 0.1747, 0.6762], ["Sr", 0.832, 0.0793, 0.4453], ["Al", 0.7914, 0.8067, 0.5867], ["O", 0.7552, 0.2766, 0.8705], ["O", 0.833, 0.7109, 0.8725], ["Sr", 0.6074, 0.9706, 0.74], ["Al", 0.2882, 0.8819, 0.8609], ["Sr", 0.2554, 0.7875, 0.9474], ["O", 0.2303, 0.2154, 0.4163], ["O", 0.2329, 0.1693, 0.6688], ["Sr", 0.9607, 0.6755, 0.5303], ["O", 0.4271, 0.8686, 0.8869], ["O", 0.6781, 0.4187, 0.4905], ["Al", 0.5829, 0.9484, 0.6335], ["Al", 0.2315, 0.7843, 0.5413], ["O", 0.2627, 0.6806, 0.744], ["O", 0.6455, 0.8714, 0.5956], ["O", 0.038, 0.0258, 0.4159], ["Sr", 0.5315, 0.3998, 0.8253], ["O", 0.6279, 0.6158, 0.6593], ["Sr", 0.3707, 0.3408, 0.9214], ["O", 0.7304, 0.9314, 0.4777], ["O", 0.194, 0.9048, 0.5728], ["Sr", 0.5561, 0.2901, 0.5763], ["O", 0.7129, 0.0102, 0.8706], ["O", 0.8933, 0.9216, 0.5715], ["O", 0.1982, 0.257, 0.8928], ["O", 0.874, 0.7374, 0.6233], ["O", 0.2728, 0.5297, 0.9492], ["O", 0.1222, 0.6216, 0.3853], ["Sr", 0.0453, 0.0145, 0.5286], ["Sr", 0.4864, 0.7322, 0.4232], ["O", 0.7858, 0.4473, 0.9598], ["Sr", 0.8559, 0.3505, 0.5211], ["O", 0.9372, 0.1757, 0.4925], ["Sr", 0.044, 0.6978, 0.8496], ["Sr", 0.8153, 0.4863, 0.8492], ["O", 0.3837, 0.3627, 0.9886], ["Sr", 0.5844, 0.5787, 0.5244], ["Sr", 0.6112, 0.3502, 0.7436], ["Sr", 0.5313, 0.9397, 0.5144], ["Sr", 0.764, 0.5359, 0.6126], ["Sr", 0.6394, 0.794, 0.8563], ["Al", 0.8163, 0.1318, 0.8571], ["O", 0.5941, 0.1071, 0.6265], ["O", 0.9821, 0.2715, 0.9615], ["O", 0.5891, 0.8605, 0.7995], ["O", 0.5297, 0.2037, 0.7943], ["O", 0.9947, 0.6074, 0.793], ["O", 0.6245, 0.1137, 0.3883], ["Sr", 0.6983, 0.6165, 0.9267], ["O", 0.7766, 0.3193, 0.5814], ["Sr", 0.3882, 0.6299, 0.8856]]}, "structure_after_r2scan": {"lattice_angstrom": [[10.99, 0.0, 0.0], [0.0, 10.99, 0.0], [0.0, 0.0, 36.745]], "sites_fractional": [["Si", 0.9806, 0.9865, 0.3762], ["Si", 0.2706, 0.2692, 0.3757], ["Si", 0.0156, 0.514, 0.3745], ["Si", 0.2207, 0.7286, 0.3749], ["Si", 0.5166, 0.0186, 0.3724], ["Si", 0.7192, 0.2292, 0.375], ["Si", 0.4779, 0.474, 0.3739], ["Si", 0.7705, 0.7819, 0.3746], ["Ge", 0.1225, 0.37, 0.3385], ["Si", 0.3765, 0.1301, 0.3372], ["Ge", 0.1197, 0.8754, 0.3382], ["Si", 0.3732, 0.626, 0.3389], ["Ge", 0.6188, 0.3708, 0.3362], ["Si", 0.8734, 0.1289, 0.3393], ["Ge", 0.6242, 0.8759, 0.3359], ["Si", 0.8747, 0.6291, 0.3394], ["Si", 0.9973, 0.2477, 0.3], ["Ge", 0.2509, 0.0013, 0.2999], ["Si", 0.9973, 0.7489, 0.2994], ["Ge", 0.2493, 0.4996, 0.2996], ["Si", 0.497, 0.2479, 0.2978], ["Ge", 0.7539, 0.0039, 0.2987], ["Si", 0.4978, 0.7473, 0.2997], ["Ge", 0.7509, 0.5024, 0.3002], ["Si", 0.1236, 0.1264, 0.2617], ["Si", 0.3764, 0.3736, 0.2617], ["Si", 0.1236, 0.6264, 0.2617], ["Si", 0.3764, 0.8736, 0.2617], ["Si", 0.6236, 0.1264, 0.2617], ["Si", 0.8764, 0.3736, 0.2617], ["Si", 0.6236, 0.6264, 0.2617], ["Si", 0.8764, 0.8736, 0.2617], ["Si", 0.9986, 0.0014, 0.2251], ["Si", 0.2514, 0.2486, 0.2251], ["Si", 0.9986, 0.5014, 0.2251], ["Si", 0.2514, 0.7486, 0.2251], ["Si", 0.4986, 0.0014, 0.2251], ["Si", 0.7514, 0.2486, 0.2251], ["Si", 0.4986, 0.5014, 0.2251], ["Si", 0.7514, 0.7486, 0.2251], ["Ge", 0.1236, 0.3736, 0.1878], ["Si", 0.3764, 0.1264, 0.1878], ["Ge", 0.1236, 0.8736, 0.1878], ["Si", 0.3764, 0.6264, 0.1878], ["Ge", 0.6236, 0.3736, 0.1878], ["Si", 0.8764, 0.1264, 0.1878], ["Ge", 0.6236, 0.8736, 0.1878], ["Si", 0.8764, 0.6264, 0.1878], ["Si", 0.9986, 0.2486, 0.1495], ["Ge", 0.2514, 0.0014, 0.1495], ["Si", 0.9986, 0.7486, 0.1495], ["Ge", 0.2514, 0.5014, 0.1495], ["Si", 0.4986, 0.2486, 0.1495], ["Ge", 0.7514, 0.0014, 0.1495], ["Si", 0.4986, 0.7486, 0.1495], ["Ge", 0.7514, 0.5014, 0.1495], ["Si", 0.1236, 0.1264, 0.1122], ["Si", 0.3764, 0.3736, 0.1122], ["Si", 0.1236, 0.6264, 0.1122], ["Si", 0.3764, 0.8736, 0.1122], ["Si", 0.6236, 0.1264, 0.1122], ["Si", 0.8764, 0.3736, 0.1122], ["Si", 0.6236, 0.6264, 0.1122], ["Si", 0.8764, 0.8736, 0.1122], ["Si", 0.0063, 0.9929, 0.0754], ["Si", 0.2499, 0.253, 0.0755], ["Si", 0.9985, 0.5077, 0.0737], ["Si", 0.2494, 0.7524, 0.0756], ["Si", 0.5045, 0.9974, 0.0747], ["Si", 0.7524, 0.2446, 0.076], ["Si", 0.5015, 0.4958, 0.0751], ["Si", 0.7527, 0.7471, 0.0752], ["Ge", 0.1215, 0.3793, 0.0362], ["Si", 0.3814, 0.1292, 0.0403], ["Ge", 0.1107, 0.852, 0.035], ["Si", 0.3779, 0.6287, 0.0396], ["Ge", 0.6224, 0.3584, 0.0376], ["Si", 0.8811, 0.1228, 0.0404], ["Ge", 0.6294, 0.8674, 0.0357], ["Si", 0.8819, 0.639, 0.0348], ["Si", 0.0151, 0.2276, 0.0025], ["Ge", 0.2348, 0.017, 0.0072], ["Si", 0.9226, 0.7509, 0.9797], ["Ge", 0.2745, 0.4892, 0.9986], ["Si", 0.4786, 0.2584, 0.9988], ["Ge", 0.7826, 0.9812, 0.9997], ["Si", 0.5215, 0.7172, 0.0007], ["Ge", 0.7412, 0.5026, 0.0036], ["Sr", 0.1861, 0.5231, 0.7964], ["O", 0.0997, 0.8878, 0.8858], ["O", 0.9215, 0.9044, 0.9812], ["O", 0.3979, 0.1081, 0.4767], ["Sr", 0.0492, 0.7752, 0.613], ["Sr", 0.0607, 0.6595, 0.4515], ["O", 0.7174, 0.021, 0.9574], ["O", 0.8426, 0.2178, 0.7373], ["Al", 0.3335, 0.1854, 0.5144], ["O", 0.8046, 0.7274, 0.9545], ["Al", 0.4587, 0.4953, 0.6513], ["O", 0.0444, 0.4282, 0.7237], ["Sr", 0.4781, 0.0304, 0.8341], ["O", 0.0341, 0.0744, 0.7686], ["O", 0.3666, 0.7607, 0.5338], ["O", 0.5386, 0.5569, 0.8718], ["Sr", 0.2629, 0.4669, 0.7111], ["O", 0.6673, 0.4566, 0.7913], ["O", 0.1571, 0.644, 0.5649], ["O", 0.6101, 0.8622, 0.6729], ["Sr", 0.7555, 0.5027, 0.4349], ["Sr", 0.8296, 0.891, 0.9082], ["Al", 0.7569, 0.1194, 0.7081], ["Sr", 0.7481, 0.2327, 0.9359], ["Sr", 0.84, 0.8607, 0.6776], ["O", 0.3907, 0.3431, 0.5157], ["Sr", 0.3136, 0.7689, 0.69], ["O", 0.0978, 0.3062, 0.819], ["O", 0.5063, 0.7227, 0.7276], ["O", 0.8257, 0.1068, 0.8134], ["O", 0.608, 0.5993, 0.9921], ["O", 0.5148, 0.2047, 0.9588], ["O", 0.3431, 0.3944, 0.7689], ["O", 0.3871, 0.8693, 0.6324], ["O", 0.3252, 0.5844, 0.6549], ["Sr", 0.1934, 0.4332, 0.5371], ["O", 0.2845, 0.9909, 0.961], ["O", 0.4024, 0.1113, 0.5517], ["Sr", 0.0085, 0.4802, 0.9427], ["O", 0.4538, 0.9529, 0.4063], ["Sr", 0.2585, 0.0096, 0.4331], ["O", 0.7549, 0.2821, 0.4144], ["O", 0.2253, 0.7177, 0.8378], ["O", 0.4903, 0.4761, 0.6033], ["O", 0.7236, 0.6538, 0.5596], ["Sr", 0.9212, 0.3753, 0.7773], ["Al", 0.7218, 0.7778, 0.4633], ["O", 0.4746, 0.7635, 0.961], ["O", 0.4468, 0.3717, 0.6814], ["Sr", 0.7479, 0.092, 0.6069], ["Sr", 0.3917, 0.687, 0.5966], ["Sr", 0.2626, 0.1844, 0.7788], ["O", 0.105, 0.7961, 0.502], ["O", 0.0192, 0.4691, 0.5016], ["O", 0.5776, 0.7221, 0.4761], ["O", 0.0401, 0.6972, 0.9589], ["O", 0.9743, 0.4715, 0.4147], ["Sr", 0.0675, 0.0758, 0.9289], ["O", 0.6033, 0.1462, 0.7111], ["Sr", 0.124, 0.9966, 0.7114], ["Sr", 0.6698, 0.6677, 0.7723], ["O", 0.7592, 0.6952, 0.7137], ["Sr", 0.0589, 0.283, 0.4588], ["O", 0.7931, 0.9894, 0.7372], ["O", 0.2538, 0.7748, 0.4157], ["O", 0.0627, 0.8154, 0.6796], ["Sr", 0.4996, 0.9782, 0.9402], ["O", 0.8707, 0.8865, 0.3869], ["Sr", 0.0482, 0.0875, 0.838], ["Al", 0.1378, 0.3556, 0.8633], ["Al", 0.8749, 0.0869, 0.7678], ["O", 0.174, 0.2022, 0.5154], ["O", 0.7066, 0.7429, 0.4129], ["Al", 0.6138, 0.709, 0.6921], ["O", 0.127, 0.1347, 0.992], ["O", 0.8374, 0.1019, 0.6671], ["O", 0.2941, 0.4059, 0.8626], ["Sr", 0.5012, 0.3058, 0.4558], ["Sr", 0.2891, 0.0353, 0.6006], ["O", 0.8868, 0.0967, 0.8883], ["Sr", 0.9976, 0.2635, 0.6841], ["Sr", 0.9957, 0.6465, 0.729], ["O", 0.2585, 0.981, 0.8278], ["O", 0.0474, 0.4816, 0.878], ["O", 0.3757, 0.3718, 0.3867], ["O", 0.8486, 0.6846, 0.4703], ["Sr", 0.3216, 0.8103, 0.7794], ["O", 0.3303, 0.9771, 0.7309], ["O", 0.5369, 0.5149, 0.4123], ["Sr", 0.411, 0.1555, 0.6791], ["Sr", 0.8101, 0.0723, 0.4427], ["Al", 0.7626, 0.7858, 0.5865], ["O", 0.6958, 0.2649, 0.8692], ["O", 0.7811, 0.6972, 0.8725], ["Sr", 0.5566, 0.951, 0.7406], ["Al", 0.2375, 0.8648, 0.8608], ["Sr", 0.2376, 0.7822, 0.9502], ["O", 0.2236, 0.2199, 0.4141], ["O", 0.1825, 0.1596, 0.6709], ["Sr", 0.9324, 0.6652, 0.5295], ["O", 0.3702, 0.8449, 0.889], ["O", 0.6611, 0.4129, 0.4887], ["Al", 0.5389, 0.9215, 0.6329], ["Al", 0.2068, 0.7765, 0.5392], ["O", 0.2113, 0.6608, 0.7438], ["O", 0.631, 0.8747, 0.5956], ["O", 0.0273, 0.0347, 0.4152], ["Sr", 0.4828, 0.3775, 0.8262], ["O", 0.5847, 0.5919, 0.6613], ["Sr", 0.3285, 0.307, 0.9241], ["O", 0.7155, 0.9267, 0.4778], ["O", 0.1669, 0.8995, 0.5692], ["Sr", 0.5194, 0.2797, 0.5753], ["O", 0.6571, 0.9977, 0.8733], ["O", 0.8803, 0.8821, 0.5698], ["O", 0.1508, 0.2324, 0.8941], ["O", 0.8362, 0.7147, 0.6242], ["O", 0.2476, 0.5207, 0.9508], ["O", 0.1199, 0.6202, 0.3837], ["Sr", 0.0162, 0.9988, 0.5253], ["Sr", 0.4783, 0.7344, 0.4195], ["O", 0.7744, 0.4526, 0.9578], ["Sr", 0.8297, 0.3351, 0.5219], ["O", 0.909, 0.165, 0.4914], ["Sr", 0.9962, 0.6825, 0.8518], ["Sr", 0.753, 0.4759, 0.8501], ["O", 0.38, 0.3656, 0.9878], ["Sr", 0.5578, 0.5728, 0.5202], ["Sr", 0.556, 0.3305, 0.7444], ["Sr", 0.5102, 0.9289, 0.5119], ["Sr", 0.7188, 0.5196, 0.6134], ["Sr", 0.5806, 0.7781, 0.8584], ["Al", 0.7602, 0.1203, 0.8583], ["O", 0.5299, 0.0827, 0.627], ["O", 0.9594, 0.2633, 0.9633], ["O", 0.5349, 0.8436, 0.8006], ["O", 0.4752, 0.1843, 0.7934], ["O", 0.9528, 0.5868, 0.7943], ["O", 0.6227, 0.1166, 0.3867], ["Sr", 0.6559, 0.6081, 0.9274], ["O", 0.74, 0.2981, 0.5825], ["Sr", 0.3312, 0.6012, 0.8856]]}, "definitions": "The barrier for holes is the channel's valence edge less the insulator's, and that for electrons is the insulator's conduction edge less the channel's. By our own rule, the glass's valence edge passes over one filled level for every 20 anions, which in oxides usually puts it 0.2 to 0.7 eV under the highest, and with nitrogen can put it further. Its conduction edge passes over up to as many empty levels that are spread over fewer than ten atoms.", "run_times": ["r²SCAN and HSE06 on the channel's crystal in our DFT code (8 atoms): 120 s on 16 vCPUs (Intel Xeon).", "melt, quench and vibrations of the glass with PET-MAD, 6 runs (105 atoms): 1,555 to 2,218 s each on 4 vCPUs (AMD EPYC).", "r²SCAN relaxation of the glass in our DFT code, 6 runs (105 atoms): 125 to 516 s each on 16 vCPUs (AMD EPYC, Intel Xeon).", "levels of the glass in our DFT code, once with HSE06 and twice with dielectric-dependent PBE0, 6 runs (105 atoms): 268 to 539 s each on 16 vCPUs (AMD EPYC, Intel Xeon).", "melt and quench of the insulator on the channel with PET-MAD, 10 runs (230 atoms): 908 to 1,190 s each on 16 vCPUs (AMD EPYC, Intel Xeon).", "r²SCAN relaxation of the stack in our DFT code, 10 runs (230 atoms): 244 to 304 s each on 16 vCPUs (AMD EPYC, Intel Xeon)."]}